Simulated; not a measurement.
{"material": "Ir(001) on YTaO₄(010) (M′-fergusonite structure)", "family": "metal films on oxides and halides", "design": {"metal": "Ir(001)", "substrate": "YTaO4(010)"}, "interface": "Ir(001) on YTaO₄(010) (M′-fergusonite structure)", "metal_structure": "fcc", "model": "A clean film on a clean face, at 0 K. It is strained to a common cell with at least six of its atoms to a layer, and never to a smaller one or a multiple of that, even where the two lattices match, so it usually meets the face at many different sites. The work of adhesion is the work to part them, or twice the metal's surface energy if that is less. The contact angle follows from it by the Young–Dupré equation.", "method": "r²SCAN+rVV10 with PAW at 450 eV, in the DFT code. The learned potential PET-MAD searched for the face's reconstruction and the film's placing, and DFT relaxed the lowest that it found, with the ceramic's lower half held and the film's outer layers rigid. There is no dipole correction. Each material's crystal and surface energy, and an insulator's band edges, were calculated once beforehand, and aren't among this design's timed runs.", "check_against_measurements": {"summary": "The work of adhesion was compared with published wetting, mostly read at second hand (Harding 1970, Ogino 1973, Li 1992, Gladkikh 2015, and others). Nearly all is of liquid drops, whose works were divided by 0.78, the median ratio of the liquids' measured tensions to the calculated surface energies. On 46 pairs, changes were 0.73 J/m² off, against 0.84 for predicting none, but changes of substrate alone were no better than predicting none, and Fe, Co and Ni on silica came out about 1 J/m² too low. So the least change is supported only for a change of metal. A single contact angle, fitted to all pairs, does better, at 0.60. Pairs that reacted in the laboratory were left out, though some are allowed here, such as Ti on MgO. The angle was not scored, and the height and the barrier are unchecked. Three pairs that were found later, on Y₂O₃ and BaTiO₃, were missed by 0.4 to 0.6 J/m², and leave those figures nearly as they are. Only 16 of the listed crystals were compared, so the rest are unchecked, as are films of Sb, Bi and compounds.", "properties": {"work of adhesion": {"bar": "missed, with an error in a change of 0.73 J/m² where at most 0.45 was allowed, and 73% of signs right where 80% were needed", "least_change_taken_as_resolved": "0.8 J/m²"}}, "failed": {"a work of adhesion's change between two substrates": "an error in a change of 0.68 J/m², against a bar of 0.45 and 0.60 for predicting no change"}}, "warnings": ["There is no Hubbard U, and no spin unless the metal is a magnet, so electrons that pass to the oxide's cations are poorly described."], "work_of_adhesion_J_per_m2": 1.16, "work_to_part_J_per_m2": 1.16, "work_to_part_before_sides_relax_J_per_m2": 1.62, "work_to_part_by_PET_MAD_J_per_m2": 0.57, "given_back_as_sides_relax_J_per_m2": {"film": 0.09, "ceramic": 0.37}, "contact_angle_degrees": 132, "metal_surface_energy_J_per_m2": 3.55, "ceramic_surface_energy_mean_of_both_faces_J_per_m2": 1.03, "first_layer_above_highest_ceramic_atom_angstrom": 1.99, "first_layer_to_nearest_ceramic_atom": {"Ir–O": {"least_angstrom": 2.09, "mean_angstrom": 2.55, "film_atoms": 14, "film_atoms_near_the_least": 8, "near_means_within_angstrom": 0.35}, "Ir–Y": {"least_angstrom": 2.86, "mean_angstrom": 3.44, "film_atoms": 14, "film_atoms_near_the_least": 6, "near_means_within_angstrom": 0.35}, "Ir–Ta": {"least_angstrom": 3.4, "mean_angstrom": 3.88, "film_atoms": 14, "film_atoms_near_the_least": 5, "near_means_within_angstrom": 0.35}}, "in_the_top_angstrom_of_a_cell_of_the_bare_face": "2 O and 1 Y", "area_angstrom2": 107.3, "film_principal_strains": [0.044, -0.0011], "angle_as_laid_between_film_shortest_in_plane_bond_and_face_shortest_repeat_degrees": 32.5, "k_mesh": [3, 3, 1], "electron_barrier_with_HSE06_edges_eV": 1.57, "ceramic_HSE06_gap_on_its_mesh_eV": 5.75, "barrier_range_over_the_middle_atoms_eV": 0.22, "barrier_definition": "The bulk's HSE06 conduction edge, lined up on the electrostatic potential at the slab's middle atoms, less the slab's r²SCAN+rVV10 Fermi level. The range is the span of those atoms' line-ups. That span is between single sites of a thin, relaxed slab, and isn't the mean's error. In 173 test designs the innermost atoms alone moved the mean by at most about 0.25 eV.", "bulk_HSE06_and_r2SCAN_edges_seconds_on_16_CPUs": 59, "crystals": ["YTaO₄ is indexed in P2/c, with a = 5.103 Å, b = 5.430 Å, c = 5.291 Å, β = 96.4°, as DFT relaxed it. It started from the Crystallography Open Database's entry 1535553, which PET-MAD relaxed first."], "structure_relaxed_by_PET_MAD": {"cell_angstrom": [[1.143, -10.141, 0.0], [10.011, 5.071, 0.0], [0.0, 0.0, 28.725]], "elements": ["O", "O", "O", "O", "O", "O", "O", "O", "Y", "Y", "Y", "Y", "Ta", "Ta", "Ta", "Ta", "O", "O", "O", "O", "O", "O", "O", "O", "O", "O", "O", "O", "O", "O", "O", "O", "Ta", "Ta", "Ta", "Ta", "Y", "Y", "Y", "Y", "O", "O", "O", "O", "O", "O", "O", "O", "O", "O", "O", "O", "O", "O", "O", "O", "Y", "Y", "Y", "Y", "Ta", "Ta", "Ta", "Ta", "O", "O", "O", "O", "O", "O", "O", "O", "O", "O", "O", "O", "O", "O", "O", "O", "Ta", "Ta", "Ta", "Ta", "Y", "Y", "Y", "Y", "O", "O", "O", "O", "O", "O", "O", "O", "Ir", "Ir", "Ir", "Ir", "Ir", "Ir", "Ir", "Ir", "Ir", "Ir", "Ir", "Ir", "Ir", "Ir", "Ir", "Ir", "Ir", "Ir", "Ir", "Ir", "Ir", "Ir", "Ir", "Ir", "Ir", "Ir", "Ir", "Ir", "Ir", "Ir", "Ir", "Ir", "Ir", "Ir", "Ir", "Ir", "Ir", "Ir", "Ir", "Ir", "Ir", "Ir", "Ir", "Ir", "Ir", "Ir", "Ir", "Ir", "Ir", "Ir", "Ir", "Ir", "Ir", "Ir", "Ir", "Ir"], "positions_angstrom": [[3.285, -3.627, 5.5], [8.005, 1.443, 5.5], [3.857, -8.698, 5.5], [8.576, -3.627, 5.5], [5.223, -1.444, 5.5], [9.943, 3.627, 5.5], [5.795, -6.514, 5.5], [10.514, -1.444, 5.5], [1.894, -5.071, 6.436], [6.614, -0.0, 6.436], [1.323, -0.0, 6.436], [7.186, -5.071, 6.436], [4.254, -2.536, 6.614], [8.974, 2.535, 6.614], [4.826, -7.606, 6.614], [9.545, -2.536, 6.614], [5.646, -3.753, 7.355], [10.366, 1.318, 7.355], [5.075, 1.318, 7.355], [10.937, -3.753, 7.355], [2.862, -1.318, 7.354], [7.582, 3.753, 7.354], [3.434, -6.388, 7.354], [8.153, -1.318, 7.354], [0.199, -1.368, 8.155], [6.062, -6.439, 8.155], [0.771, -6.439, 8.155], [5.49, -1.368, 8.155], [3.018, -3.702, 8.156], [7.738, 1.368, 8.156], [3.59, -8.773, 8.156], [8.309, -3.702, 8.156], [1.609, -2.535, 8.85], [6.328, 2.535, 8.85], [2.18, -7.606, 8.85], [6.9, -2.535, 8.85], [4.54, -5.071, 9.198], [9.26, -0.0, 9.198], [3.968, -0.0, 9.198], [9.831, -5.071, 9.198], [2.271, -1.277, 10.042], [8.134, -6.348, 10.042], [2.843, -6.348, 10.042], [7.562, -1.277, 10.042], [0.946, -3.794, 10.042], [5.666, 1.277, 10.042], [1.518, -8.864, 10.042], [6.237, -3.794, 10.042], [3.591, -3.793, 11.051], [8.322, 1.246, 11.036], [3.032, 1.265, 11.017], [8.886, -3.791, 10.935], [4.898, -1.252, 11.07], [9.648, 3.786, 11.001], [5.472, -6.35, 10.989], [10.205, -1.267, 10.96], [1.883, -5.092, 11.757], [6.606, 0.015, 11.784], [1.35, -0.022, 11.767], [7.18, -5.056, 11.744], [4.253, -2.54, 12.23], [8.983, 2.541, 12.181], [4.83, -7.599, 12.183], [9.541, -2.541, 12.123], [5.728, -3.637, 12.908], [10.428, 1.367, 12.921], [5.132, 1.414, 12.927], [10.981, -3.713, 12.831], [2.799, -1.419, 12.98], [7.524, 3.676, 12.845], [3.382, -6.464, 12.911], [8.111, -1.37, 12.861], [0.132, -1.395, 13.666], [6.055, -6.318, 13.608], [0.77, -6.383, 13.589], [5.525, -1.278, 13.794], [3.105, -3.736, 13.752], [7.732, 1.335, 13.744], [3.573, -8.867, 13.677], [8.328, -3.782, 13.525], [1.596, -2.601, 14.337], [6.308, 2.6, 14.281], [2.15, -7.634, 14.236], [6.97, -2.53, 14.265], [4.562, -5.082, 14.802], [9.277, 0.002, 14.727], [3.933, -0.003, 14.873], [9.825, -5.074, 14.616], [2.102, -1.278, 15.562], [7.129, 3.784, 15.488], [3.039, -6.636, 15.548], [8.156, -1.732, 15.488], [0.975, -3.901, 15.546], [5.267, 1.759, 15.585], [1.114, -8.599, 15.472], [6.254, -3.718, 15.526], [8.557, -5.737, 17.48], [10.264, -7.881, 17.635], [12.39, -6.083, 17.527], [14.432, -4.268, 17.685], [16.435, -2.462, 17.581], [9.97, -11.82, 17.488], [12.047, -9.967, 17.493], [14.215, -8.259, 17.642], [16.164, -6.368, 17.627], [8.266, -9.673, 17.644], [10.626, -3.88, 17.467], [13.876, -12.182, 17.579], [15.873, -10.388, 17.709], [7.877, -13.683, 17.569], [6.68, -5.585, 19.399], [8.389, -7.684, 19.436], [10.488, -5.81, 19.333], [12.48, -3.992, 19.398], [14.584, -2.258, 19.453], [8.107, -11.734, 19.412], [10.157, -9.895, 19.417], [12.214, -8.007, 19.418], [14.27, -6.237, 19.452], [16.351, -4.444, 19.456], [9.856, -13.893, 19.31], [11.876, -11.959, 19.306], [13.934, -10.199, 19.445], [16.054, -8.399, 19.464], [8.547, -5.692, 21.308], [10.303, -7.865, 21.308], [12.367, -6.054, 21.308], [14.43, -4.243, 21.308], [16.494, -2.432, 21.308], [9.997, -11.849, 21.308], [12.06, -10.038, 21.308], [14.124, -8.227, 21.308], [16.187, -6.416, 21.308], [8.24, -9.676, 21.308], [10.61, -3.881, 21.308], [13.817, -12.211, 21.308], [15.88, -10.4, 21.308], [7.933, -13.66, 21.308], [6.637, -5.511, 23.225], [8.393, -7.684, 23.225], [10.457, -5.873, 23.225], [12.52, -4.062, 23.225], [14.584, -2.251, 23.225], [8.086, -11.668, 23.225], [10.15, -9.857, 23.225], [12.214, -8.046, 23.225], [14.277, -6.235, 23.225], [16.341, -4.424, 23.225], [9.843, -13.841, 23.225], [11.907, -12.03, 23.225], [13.97, -10.219, 23.225], [16.034, -8.408, 23.225]]}, "structure_relaxed_by_DFT": {"cell_angstrom": [[1.143, -10.141, 0.0], [10.011, 5.071, 0.0], [0.0, 0.0, 28.725]], "elements": ["O", "O", "O", "O", "O", "O", "O", "O", "Y", "Y", "Y", "Y", "Ta", "Ta", "Ta", "Ta", "O", "O", "O", "O", "O", "O", "O", "O", "O", "O", "O", "O", "O", "O", "O", "O", "Ta", "Ta", "Ta", "Ta", "Y", "Y", "Y", "Y", "O", "O", "O", "O", "O", "O", "O", "O", "O", "O", "O", "O", "O", "O", "O", "O", "Y", "Y", "Y", "Y", "Ta", "Ta", "Ta", "Ta", "O", "O", "O", "O", "O", "O", "O", "O", "O", "O", "O", "O", "O", "O", "O", "O", "Ta", "Ta", "Ta", "Ta", "Y", "Y", "Y", "Y", "O", "O", "O", "O", "O", "O", "O", "O", "Ir", "Ir", "Ir", "Ir", "Ir", "Ir", "Ir", "Ir", "Ir", "Ir", "Ir", "Ir", "Ir", "Ir", "Ir", "Ir", "Ir", "Ir", "Ir", "Ir", "Ir", "Ir", "Ir", "Ir", "Ir", "Ir", "Ir", "Ir", "Ir", "Ir", "Ir", "Ir", "Ir", "Ir", "Ir", "Ir", "Ir", "Ir", "Ir", "Ir", "Ir", "Ir", "Ir", "Ir", "Ir", "Ir", "Ir", "Ir", "Ir", "Ir", "Ir", "Ir", "Ir", "Ir", "Ir", "Ir"], "positions_angstrom": [[3.285, -3.627, 5.5], [8.005, 1.443, 5.5], [3.857, -8.698, 5.5], [8.576, -3.627, 5.5], [5.223, -1.444, 5.5], [9.943, 3.627, 5.5], [5.795, -6.514, 5.5], [10.514, -1.444, 5.5], [1.894, -5.071, 6.436], [6.614, -0.0, 6.436], [1.323, -0.0, 6.436], [7.186, -5.071, 6.436], [4.254, -2.536, 6.614], [8.974, 2.535, 6.614], [4.826, -7.606, 6.614], [9.545, -2.536, 6.614], [5.646, -3.753, 7.355], [10.366, 1.318, 7.355], [5.075, 1.318, 7.355], [10.937, -3.753, 7.355], [2.862, -1.318, 7.354], [7.582, 3.753, 7.354], [3.434, -6.388, 7.354], [8.153, -1.318, 7.354], [0.199, -1.368, 8.155], [6.062, -6.439, 8.155], [0.771, -6.439, 8.155], [5.49, -1.368, 8.155], [3.018, -3.702, 8.156], [7.738, 1.368, 8.156], [3.59, -8.773, 8.156], [8.309, -3.702, 8.156], [1.609, -2.535, 8.85], [6.328, 2.535, 8.85], [2.18, -7.606, 8.85], [6.9, -2.535, 8.85], [4.54, -5.071, 9.198], [9.26, -0.0, 9.198], [3.968, -0.0, 9.198], [9.831, -5.071, 9.198], [2.271, -1.277, 10.042], [8.134, -6.348, 10.042], [2.843, -6.348, 10.042], [7.562, -1.277, 10.042], [0.946, -3.794, 10.042], [5.666, 1.277, 10.042], [1.518, -8.864, 10.042], [6.237, -3.794, 10.042], [3.596, -3.792, 11.006], [8.318, 1.251, 10.99], [3.028, 1.259, 10.986], [8.885, -3.786, 10.909], [4.898, -1.251, 11.029], [9.651, 3.783, 10.966], [5.476, -6.35, 10.962], [10.211, -1.268, 10.93], [1.889, -5.093, 11.776], [6.602, 0.016, 11.801], [1.355, -0.032, 11.79], [7.182, -5.053, 11.758], [4.263, -2.546, 12.21], [8.975, 2.539, 12.165], [4.829, -7.604, 12.171], [9.543, -2.536, 12.121], [5.746, -3.63, 12.856], [10.415, 1.353, 12.883], [5.152, 1.432, 12.864], [10.979, -3.728, 12.799], [2.799, -1.433, 12.939], [7.53, 3.695, 12.809], [3.362, -6.489, 12.852], [8.111, -1.361, 12.825], [0.138, -1.399, 13.614], [6.025, -6.331, 13.587], [0.753, -6.402, 13.546], [5.516, -1.287, 13.74], [3.115, -3.756, 13.674], [7.739, 1.352, 13.673], [3.593, -8.871, 13.646], [8.339, -3.768, 13.487], [1.604, -2.621, 14.291], [6.302, 2.604, 14.258], [2.153, -7.643, 14.211], [6.97, -2.527, 14.248], [4.558, -5.081, 14.817], [9.267, 0.022, 14.698], [3.932, -0.035, 14.902], [9.833, -5.077, 14.574], [2.086, -1.321, 15.529], [7.114, 3.819, 15.436], [2.996, -6.59, 15.484], [8.199, -1.74, 15.434], [1.011, -3.946, 15.483], [5.312, 1.697, 15.53], [1.111, -8.609, 15.436], [6.293, -3.765, 15.456], [8.542, -5.714, 17.436], [10.257, -7.874, 17.559], [12.358, -6.031, 17.471], [14.411, -4.248, 17.621], [16.397, -2.422, 17.516], [9.98, -11.818, 17.433], [12.05, -9.994, 17.448], [14.223, -8.259, 17.56], [16.166, -6.369, 17.552], [8.262, -9.678, 17.568], [10.606, -3.878, 17.43], [13.876, -12.183, 17.52], [15.874, -10.388, 17.659], [7.868, -13.675, 17.511], [6.675, -5.56, 19.331], [8.378, -7.678, 19.34], [10.469, -5.843, 19.274], [12.478, -4.009, 19.326], [14.576, -2.258, 19.378], [8.1, -11.706, 19.323], [10.153, -9.876, 19.328], [12.213, -8.013, 19.313], [14.26, -6.229, 19.341], [16.347, -4.433, 19.346], [9.843, -13.866, 19.266], [11.882, -11.978, 19.262], [13.921, -10.186, 19.356], [16.04, -8.387, 19.376], [8.54, -5.685, 21.227], [10.296, -7.858, 21.227], [12.36, -6.048, 21.227], [14.424, -4.237, 21.227], [16.487, -2.426, 21.227], [9.99, -11.842, 21.227], [12.053, -10.032, 21.227], [14.117, -8.221, 21.227], [16.18, -6.41, 21.227], [8.233, -9.669, 21.227], [10.603, -3.874, 21.227], [13.81, -12.205, 21.227], [15.873, -10.394, 21.227], [7.926, -13.653, 21.227], [6.63, -5.504, 23.144], [8.386, -7.677, 23.144], [10.45, -5.866, 23.144], [12.513, -4.056, 23.144], [14.577, -2.245, 23.144], [8.079, -11.661, 23.144], [10.143, -9.85, 23.144], [12.207, -8.04, 23.144], [14.27, -6.229, 23.144], [16.334, -4.418, 23.144], [9.836, -13.834, 23.144], [11.9, -12.024, 23.144], [13.963, -10.213, 23.144], [16.027, -8.402, 23.144]]}, "run_times": ["search of a film's placings with PET-MAD (152 atoms): 210 s on 16 vCPUs (AMD EPYC).", "r²SCAN+rVV10 relaxation of a slab, 5 runs (56 to 152 atoms): 76 to 805 s each on 16 vCPUs (AMD EPYC, Intel Xeon).", "r²SCAN+rVV10 levels of a slab (152 atoms): 214 s on 16 vCPUs (AMD EPYC)."]}